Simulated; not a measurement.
{"formula": "NpSi", "space_group": "Cmcm", "property": "surface energy and work function", "of": {"face": "(0 0 1)", "termination": "Si, with 2 Np at 1.97 Å beneath it as cut"}, "method": {"name": "r²SCAN on a slab", "program": "dft", "known_error": "In our r²SCAN tests on four faces of Fe and Ni, work functions were 0.25 to 1.0 eV too low, and Fe's mean surface energy matched measurement; other magnets' are untested."}, "notes": ["The slab was started in the crystal's magnetic order, and no other was tried at the face.", "Its f electrons can settle in other orbitals than the crystal's, which isn't checked directly. In our tests that moved a metal's surface energy by about 0.1 J/m², and made an oxide's far too high.", "The surface stress is rough: in our test on one face of a metal, it went from 0.8 to 1.9 N/m with the mesh and the thickness.", "The moments are sizes, for each element's outermost atoms, however deep those lie. Each is within a sphere whose radius is about 0.4 of its atom's shortest bond, so a change in that bond at the face changes the value by that alone.", "The cut isn't flat, but goes round some atoms.", "The cut breaks 28.4 Np–Si (3.02 to 3.17 Å), 10.7 Si–Si (2.45 to 2.54 Å) and 3.6 Np–Np (3.46 Å) bonds per nm², for the two new faces together.", "The slab is bare and stoichiometric. A learned potential (PET-OMat) chose its cut and starting positions, from which r²SCAN relaxed it, with its middle held. A reconstruction may have been missed, and no other thickness was tried.", "The values leave out spin–orbit coupling.", "The remaining notes are on the crystal's structure and ground state.", "A real form can lie above another if it is made at high pressure or temperature. DFT can also misrank two forms, as r²SCAN puts rutile above anatase, and hcp Co above bcc.", "A partly filled 5f shell has several states in r²SCAN, and a calculation can end in one that is up to 0.1 eV per atom above the lowest, with another gap and another ranking of the magnetic orders. In our tests, r²SCAN's volumes for metals with moments on uranium, plutonium or americium ran from 6% too small to 15% too large.", "The ground state's moments on neptunium are the spins alone, without the orbital moments that spin–orbit coupling brings. The real moments on neptunium, and their order, may be quite different, and in many such metals they vanish.", "DFT can miss strong correlation in the 5f bands of neptunium, so the real states at the Fermi level may be quite different.", "r²SCAN can give a metal moments that are too large, or that the real one lacks, and can choose the wrong order."], "caution": "Some of these results are doubtful; see the notes after them.", "values": {"surface_energy_J_per_m2": 1.36, "work_function_eV": 4.03, "tensile_surface_stress_averaged_over_directions_N_per_m": 0.8, "outer_atoms_move_out_from_slab_middle_A": {"Si": -0.85}, "moment_within_spheres_of_topmost_atoms_μB": {"Np": 3.79}, "their_moment_within_spheres_in_the_crystal_μB": {"Np": 3.67}}, "structure": {"cell": {"a": 4.414, "b": 12.751, "c": 6.387}, "sites": [["Np", "4c", 0, 0.0524, 0.25], ["Np", "4c", 0, 0.7753, 0.25], ["Si", "8f", 0, 0.4051, 0.0584]], "relaxed_in": "r²SCAN", "starting_structure": "a measured one from the Crystallography Open Database", "slab": {"atoms": 32, "thickness_A": 12.8, "surface_cell": {"a": 6.74, "b": 8.83, "gamma": 109.0}}}, "ground_state": {"method": "r²SCAN", "program": "dft", "energy_above_hull_meV_per_atom": 24, "magnetic_order": "antiferromagnetic"}, "notes_on_the_results": {"notes": ["Relaxing forms new Si–Si bonds of 2.38 Å in place of severed ones.", "It moves Si atoms by up to 2.6 Å, so the values are of a face that has rearranged, and may no longer end as it was cut.", "Another cut of this face gives 1.36 J/m².", "The remaining notes are on the crystal's structure and ground state.", "Its volume ends 7% larger than in the measured structure from which it began, which is beyond the usual error.", "The crystal lies 24 meV per atom above another structure of this formula, a measured one (COD 1531249) in space group Pnma.", "In its magnetic order, a distortion shifts atoms by up to 0.02 Å, which is averaged out in the structure that is given."]}, "run_times": {"this_property": ["The learned potential PET-OMat, first guess at the structure, which DFT may not use (16 atoms): 12 s on 4 vCPUs (Intel Xeon).", "The learned potential PET-OMat, screening and relaxations of candidate slabs, 3 runs (at most 96 atoms): from 35 s (1 face) to 5.4 min (13 faces) on 16 vCPUs (AMD EPYC), summing to 7.1 min.", "r²SCAN relaxation in a fixed cell, with its SCF unconverged (48 atoms, 20 k-points, spin-polarised, cell with vacuum, 3 steps): 4.0 min on one H100 GPU.", "r²SCAN relaxation in a fixed cell, with its SCF unconverged, 2 runs (spin-polarised, cell with vacuum): 44 min (32 atoms, 30 k-points, 5 steps) and 65 min (80 atoms, 9 k-points) on 16 vCPUs (Intel Xeon).", "r²SCAN relaxation in a fixed cell, 2 runs (spin-polarised, cell with vacuum): 1.9 h (32 atoms, 30 k-points, 8 steps) and 2.6 h (48 atoms, 20 k-points, 7 steps) on 32 vCPUs.", "r²SCAN relaxation in a fixed cell (32 atoms, 30 k-points, spin-polarised, cell with vacuum, 5 steps): 56 min on 16 vCPUs (Intel Xeon).", "r²SCAN single point, 2 runs (spin-polarised): 2.3 min (16 atoms, 630 k-points) and 55 min (48 atoms, 42 k-points, cell with vacuum) on one H100 GPU.", "r²SCAN single point, 3 runs (spin-polarised): from 9.6 min (16 atoms, 693 k-points) to 62 min (32 atoms, 63 k-points, cell with vacuum) on 32 vCPUs (Intel Xeon), summing to 1.9 h.", "r²SCAN relaxation in a fixed cell, unfinished (80 atoms, 9 k-points, spin-polarised, cell with vacuum): 5.0 h on 32 vCPUs (Intel Xeon).", "r²SCAN single point, with its SCF unconverged, 2 runs (32 atoms, 63 k-points, spin-polarised, cell with vacuum): 19 to 46 min each on 16 vCPUs.", "Together these used 427 vCPU-hours and 62 min of an H100.", "These runs were for 4 cuts of its faces together."]}}